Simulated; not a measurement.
{"formula": "SrAl12O19", "space_group": "P6_3mc", "property": "dielectric response", "method": {"name": "r²SCAN perturbation theory, at 0 K", "program": "dft", "known_error": "In our tests against measurements, in r²SCAN, electronic permittivities of main-group and closed-shell compounds were typically 4% too high (65 crystals), and static ones under 20 were 4% off (85, mostly measured at room temperature)."}, "notes": ["The indices and the reflectance, at normal incidence, hold well below the gap and above the vibrations, and the polarisability is by Clausius and Mossotti's relation. A single permittivity is a mean over directions, and the single index and the reflectance follow from the mean electronic permittivity. The principal indices are listed lowest first, and the birefringence is their spread.", "Tensors have x along a and y in the plane of a and b, and a Born tensor is that of the atom at its site's listed position, with a row for each direction of the field. An element's sites are numbered in the structure's order.", "The listed frequencies are harmonic, at Γ and transverse, with each degenerate set given once. Stability away from Γ wasn't calculated.", "The static permittivity is for a cell that keeps its shape, so it leaves out any part from a piezoelectric strain.", "The remaining notes are on the crystal's structure and ground state.", "The gap in r²SCAN is typically 20 to 30% too narrow, by our tests."], "structure": {"cell": {"a": 5.567, "c": 22.023}, "sites": [["Sr", "2b", "1/3", "2/3", 0.0002], ["Al", "2a", 0, 0, 0.0132], ["Al", "2a", 0, 0, 0.2527], ["Al", "2b", "1/3", "2/3", 0.2807], ["Al", "2b", "1/3", "2/3", 0.4433], ["Al", "2b", "1/3", "2/3", 0.5621], ["Al", "2b", "1/3", "2/3", 0.7245], ["Al", "6c", 0.1676, 0.8324, 0.8612], ["Al", "6c", 0.1693, 0.8307, 0.1445], ["O", "2a", 0, 0, 0.1027], ["O", "2a", 0, 0, 0.3989], ["O", "2b", "1/3", "2/3", 0.1981], ["O", "2b", "1/3", "2/3", 0.8068], ["O", "6c", 0.1546, 0.8454, 0.7001], ["O", "6c", 0.1555, 0.8445, 0.3035], ["O", "6c", 0.1809, 0.8191, 0.5036], ["O", "6c", 0.4976, 0.5024, 0.1047], ["O", "6c", 0.4979, 0.5021, 0.9007]], "relaxed_in": "r²SCAN", "starting_structure": "a calculated one from the Alexandria database"}, "values": {"static_permittivity": 10.7, "electronic_permittivity": 3.08, "ionic_permittivity": 7.58, "refractive_index": 1.75, "principal_refractive_indices": [1.752, 1.757, 1.757], "birefringence": 0.005, "reflectance_below_the_gap": 0.075, "electronic_polarisability_Å3_per_formula_unit": 28.9, "static_permittivity_tensor": [[9.8, 0, 0], [0, 9.8, 0], [0, 0, 12.4]], "electronic_permittivity_tensor": [[3.09, 0, 0], [0, 3.09, 0], [0, 0, 3.07]], "born_charges_e": [{"site": "Sr", "mean": 2.57, "tensor": [[2.52, 0, 0], [0, 2.52, 0], [0, 0, 2.68]]}, {"site": "Al1", "mean": 2.86, "tensor": [[2.68, 0, 0], [0, 2.68, 0], [0, 0, 3.21]]}, {"site": "Al2", "mean": 2.87, "tensor": [[2.8, 0, 0], [0, 2.8, 0], [0, 0, 3.03]]}, {"site": "Al3", "mean": 2.9, "tensor": [[2.87, 0, 0], [0, 2.87, 0], [0, 0, 2.94]]}, {"site": "Al4", "mean": 3.1, "tensor": [[3.06, 0, 0], [0, 3.06, 0], [0, 0, 3.17]]}, {"site": "Al5", "mean": 3.04, "tensor": [[3.04, 0, 0], [0, 3.04, 0], [0, 0, 3.06]]}, {"site": "Al6", "mean": 2.92, "tensor": [[2.89, 0, 0], [0, 2.89, 0], [0, 0, 2.98]]}, {"site": "Al7", "mean": 2.87, "tensor": [[3.0, -0.08, 0.06], [-0.08, 2.91, -0.04], [0.09, -0.05, 2.69]]}, {"site": "Al8", "mean": 2.88, "tensor": [[3.01, -0.08, -0.04], [-0.08, 2.92, 0.02], [-0.06, 0.03, 2.71]]}, {"site": "O1", "mean": -1.95, "tensor": [[-1.83, 0, 0], [0, -1.83, 0], [0, 0, -2.18]]}, {"site": "O2", "mean": -1.88, "tensor": [[-1.86, 0, 0], [0, -1.86, 0], [0, 0, -1.93]]}, {"site": "O3", "mean": -2.01, "tensor": [[-1.86, 0, 0], [0, -1.86, 0], [0, 0, -2.32]]}, {"site": "O4", "mean": -2.01, "tensor": [[-1.86, 0, 0], [0, -1.86, 0], [0, 0, -2.3]]}, {"site": "O5", "mean": -1.98, "tensor": [[-2.09, 0.14, -0.09], [0.14, -1.93, 0.05], [-0.08, 0.05, -1.93]]}, {"site": "O6", "mean": -1.98, "tensor": [[-2.09, 0.14, 0.11], [0.14, -1.93, -0.06], [0.09, -0.05, -1.93]]}, {"site": "O7", "mean": -2.01, "tensor": [[-2.25, 0.28, 0.05], [0.28, -1.93, -0.03], [0.05, -0.03, -1.86]]}, {"site": "O8", "mean": -1.95, "tensor": [[-2.01, 0.04, 0.24], [0.04, -1.96, -0.14], [0.28, -0.16, -1.89]]}, {"site": "O9", "mean": -1.95, "tensor": [[-2.01, 0.06, -0.22], [0.06, -1.94, 0.13], [-0.27, 0.16, -1.91]]}], "infrared_active_frequencies_cm-1": [122, 129, 140, 191, 204, 252, 281, 285, 293, 319, 321, 325, 330, 339, 346, 347, 350, 377, 390, 427, 431, 453, 455, 460, 465, 475, 506, 522, 528, 532, 553, 569, 571, 577, 610, 620, 626, 647, 662, 673, 680, 682, 687, 704, 706, 731, 737, 747, 760, 762, 782, 807, 820, 838, 870], "permittivity_that_each_adds": [0.79, 0.03, 0.01, 1.09, 0.01, 0.01, 0.04, 0.02, 0.17, 0.01, 0.05, 0.02, 0.28, 0.06, 0.04, 0.27, 0.0, 0.32, 0.73, 0.0, 0.69, 0.51, 0.06, 0.04, 0.32, 0.16, 0.01, 0.0, 0.11, 0.01, 0.05, 0.01, 0.45, 0.05, 0.0, 0.02, 0.49, 0.0, 0.0, 0.04, 0.0, 0.04, 0.12, 0.01, 0.09, 0.03, 0.05, 0.14, 0.0, 0.11, 0.0, 0.0, 0.0, 0.0, 0.0], "other_optical_frequencies_cm-1": [73, 81, 103, 132, 142, 174, 201, 203, 228, 233, 236, 240, 261, 266, 268, 279, 292, 316, 318, 328, 330, 330, 337, 347, 349, 361, 382, 386, 392, 394, 394, 425, 438, 443, 448, 455, 488, 500, 515, 525, 545, 553, 563, 568, 573, 608, 623, 623, 623, 626, 629, 629, 633, 655, 667, 673, 683, 685, 687, 703, 705, 730, 739, 761, 761, 782, 810, 814, 843, 865, 888], "highest_polar_longitudinal_frequency_cm-1": 914}, "measured": ["Measured on SrAl12O19 (P63/mmc): refractive index 1.702 (at 589 nm, middle principal value).", "Measured on SrAl12O19 (P63/mmc): refractive index 1.694 (at 589 nm, least principal value)."], "ground_state": {"method": "r²SCAN", "program": "dft", "energy_above_hull_meV_per_atom": 0, "magnetic_order": "none"}, "notes_on_the_results": {"notes": ["Of the 7.58 that the ions add to the mean permittivity, 1.09 comes from the vibration at 191 cm⁻¹ (kinetic energy 66% Al, 23% O and 12% Sr), 0.79 from that at 122 cm⁻¹ (79% Sr and 11% Al) and 0.73 from that at 390 cm⁻¹ (56% Al and 44% O). The polar vibrations' mean frequency, weighted by what each adds and taken over inverse squares, is 257 cm⁻¹.", "The lowest optical vibration's kinetic energy is 51% Al and 48% O, and the highest one's 59% O and 41% Al."]}, "run_times": {"this_property": ["r²SCAN DFPT Γ-point phonons, permittivity and Born charges with their ground state (64 atoms, 16 k-points, further k-points of its own for the field's response): 2.2 min on 16 vCPUs (AMD EPYC)."]}}